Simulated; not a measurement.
{"formula": "In7AlAs8", "space_group": "F-43m", "property": "core-level binding energy in X-ray photoemission", "of": {"line": "In 3d5/2"}, "method": {"name": "HSE06 without the valence electrons' spin–orbit coupling, with a core electron taken out of one atom in a supercell of 64 atoms, and the valence electrons relaxed (ΔSCF)", "program": "dft", "known_error": "In our tests without moments, this calculation in HSE06 put 15 measured lines of elements past Ti too low by 0.4 to 2.8 eV, so only differences between one element's crystals should be set against measurements."}, "notes": ["The hole leaves the supercell charged. The DFT code adds 0.14 eV for its periodic images, with the electrons' permittivity of 12.0 that it gives in r²SCAN.", "Counted from the valence band's top, an energy tells as much of that top as of the atom's charge, and a spectrum that is counted from the Fermi level would lie higher.", "The sites of In are numbered as the structure lists them, and a value without a site is the mean over its atoms.", "The energies are the calculation's own, with no measured line to set their scale. In the supercell, the DFT code's search for a lower state of the electrons was off. Satellites, vibrations and surfaces are left out."], "caution": "The crystal's structure or ground state is in some doubt; see the notes after the results.", "structure": {"cell": {"a": 12.055}, "sites": [["In", "4a", 0, 0, 0], ["In", "24g", 0.0007, 0.25, 0.25], ["Al", "4b", 0.5, 0.5, 0.5], ["As", "16e", 0.3804, 0.3804, 0.3804], ["As", "16e", 0.875, 0.875, 0.875]], "relaxed_in": "r²SCAN+rVV10", "starting_structure": "an ordered model of a disordered alloy, made by putting other elements into a structure from the Materials Project or the Crystallography Open Database and relaxing it with the learned potential PET-OMat"}, "values": {"binding_energy_from_the_valence_band_top_eV": 441.23, "binding_energy_from_the_valence_band_top_by_site_eV": {"In1": 441.17, "In2": 441.24}, "counted_from": "the valence band's top"}, "ground_state": {"method": "r²SCAN+rVV10", "program": "dft", "energy_above_hull_meV_per_atom": 8, "magnetic_order": "none"}, "notes_on_the_results": {"notes": ["The same calculation in plain r²SCAN gives a mean of 443.78 eV. Part of that difference is the core's own, and alike in all of the element's crystals.", "The remaining notes are on the crystal's structure and ground state.", "In r²SCAN+rVV10, a gap as narrow as this crystal's is often half the real one, or less."]}, "run_times": {"this_property": ["HSE06 single point (16 atoms, 16 k-points): 36 s on 16 vCPUs (AMD EPYC).", "r²SCAN DFPT permittivity and Born charges with their ground state (16 atoms, 4×4×4 k-mesh, 7×7×7 k-mesh for the density and further k-points of its own for the field's response): 75 s on 16 vCPUs (AMD EPYC).", "pydefect, image-charge correction: 2 s on 4 vCPUs (AMD EPYC).", "HSE06 ΔSCF core-level binding energy from a ground state and a spin-polarised core-hole run, 2 runs (64 atoms, 4 k-points): 28 to 55 min each on 32 vCPUs.", "r²SCAN+rVV10 single point (16 atoms, 16 k-points): 9 s on 4 vCPUs (AMD EPYC).", "r²SCAN single point (16 atoms, 16 k-points): 7 s on 4 vCPUs (AMD EPYC).", "r²SCAN ΔSCF core-level binding energy from a ground state and a spin-polarised core-hole run, 2 runs (64 atoms, 4 k-points): 69 to 91 s each on 16 vCPUs (AMD EPYC).", "Together these used 46 vCPU-hours."]}}